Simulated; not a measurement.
{"formula": "BaBi2F8", "space_group": "C2/m", "property": "dielectric response", "method": {"name": "r²SCAN perturbation theory, at 0 K", "program": "dft", "known_error": "In our tests of r²SCAN on salts of Pb or Bi, without spin–orbit coupling, the static permittivity was typically 17% from the measured one and up to 68% (12 crystals), and no electronic permittivity under 10 was compared with a measurement."}, "notes": ["The indices and the reflectance, at normal incidence, hold well below the gap and above the vibrations, and the polarisability is by Clausius and Mossotti's relation. A single permittivity is a mean over directions, and the single index and the reflectance follow from the mean electronic permittivity. The principal indices are listed lowest first, and the birefringence is their spread.", "Tensors have x along a and y in the plane of a and b, and a Born tensor is that of the atom at its site's listed position, with a row for each direction of the field. An element's sites are numbered in the structure's order.", "The listed frequencies are harmonic, at Γ and transverse, with each degenerate set given once. Stability away from Γ wasn't calculated.", "The remaining notes are on the crystal's structure and ground state.", "Without spin–orbit coupling, the gap in r²SCAN of a compound of Pb, Bi or Po can be far wider than the real one, as it is in PbTe and Bi₂Te₃.", "With spin–orbit coupling a gap in r²SCAN is usually too narrow, so it needn't be nearer the real one than the gap without."], "structure": {"cell": {"a": 7.189, "b": 10.806, "c": 4.374, "beta": 100.86}, "sites": [["Ba", "2a", 0, 0, 0], ["Bi", "4h", 0, 0.3235, 0.5], ["F", "4g", 0, 0.2511, 0], ["F", "4i", 0.3826, 0, 0.2082], ["F", "8j", 0.1857, 0.1365, 0.5649]], "relaxed_in": "r²SCAN", "starting_structure": "a calculated one, made by putting other elements into a structure from the Materials Project or the Crystallography Open Database and relaxing it with the learned potential PET-OMat"}, "values": {"static_permittivity": 28.5, "electronic_permittivity": 3.01, "ionic_permittivity": 25.5, "refractive_index": 1.73, "principal_refractive_indices": [1.709, 1.741, 1.754], "birefringence": 0.045, "reflectance_below_the_gap": 0.072, "electronic_polarisability_Å3_per_formula_unit": 16.0, "static_permittivity_tensor": [[42.1, 0, -5.1], [0, 24.3, 0], [-5.1, 0, 19.1]], "electronic_permittivity_tensor": [[3.06, 0, -0.05], [0, 3.03, 0], [-0.05, 0, 2.94]], "born_charges_e": [{"site": "Ba", "mean": 2.81, "tensor": [[2.75, 0, 0.09], [0, 3.01, 0], [0.23, 0, 2.66]]}, {"site": "Bi", "mean": 4.56, "tensor": [[4.73, 0, -0.3], [0, 4.68, 0], [-0.36, 0, 4.28]]}, {"site": "F1", "mean": -1.52, "tensor": [[-0.66, 0, 0.37], [0, -1.12, 0], [0.45, 0, -2.78]]}, {"site": "F2", "mean": -1.45, "tensor": [[-1.0, 0, -0.36], [0, -2.2, 0], [-0.43, 0, -1.14]]}, {"site": "F3", "mean": -1.5, "tensor": [[-2.22, 0.24, 0.12], [0.25, -1.43, 0.07], [0.11, 0.09, -0.84]]}], "infrared_active_frequencies_cm-1": [54, 92, 101, 113, 133, 150, 158, 175, 183, 230, 234, 252, 280, 289, 420], "permittivity_that_each_adds": [1.59, 9.35, 0.52, 3.37, 3.87, 3.17, 0.24, 0.48, 2.11, 0.33, 0.07, 0.15, 0.01, 0.26, 0.0], "other_optical_frequencies_cm-1": [58, 81, 107, 125, 144, 158, 177, 196, 216, 255, 273, 289, 313, 322, 372], "highest_polar_longitudinal_frequency_cm-1": 431}, "ground_state": {"method": "r²SCAN", "program": "dft", "energy_above_hull_meV_per_atom": 4, "magnetic_order": "none"}, "notes_on_the_results": {"notes": ["Of the 25.5 that the ions add to the mean permittivity, 9.35 comes from the vibration at 92 cm⁻¹ (kinetic energy 85% F and 10% Bi), 3.87 from that at 133 cm⁻¹ (93% F) and 3.37 from that at 113 cm⁻¹ (68% Ba and 29% F). The lowest vibration that adds 0.1 or more is at 54 cm⁻¹ (80% Ba and 15% Bi), and adds 1.59. The polar vibrations' mean frequency, weighted by what each adds and taken over inverse squares, is 102 cm⁻¹.", "The lowest optical vibration's kinetic energy is 80% Ba and 15% Bi, and the highest one's 100% F.", "The structure's symmetry forbids piezoelectricity."]}, "run_times": {"this_property": ["r²SCAN DFPT Γ-point phonons, permittivity and Born charges with their ground state (11 atoms, 72 k-points, further k-points of its own for the field's response): 38 s on 16 vCPUs (Intel Xeon)."]}}